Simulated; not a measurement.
{"formula": "PtAu2F8", "space_group": "P-1", "property": "orbital make-up of the electronic states", "method": {"name": "r²SCAN+rVV10, with Löwdin's projections of the states", "program": "our DFT code", "known_error": "In our tests on 61 crystals, our DFT code and VASP agreed within 0.05 eV on a centre and 1 point on a share nine times in ten, but another choice of orbitals often changes a share by 10 to 60% of itself, and typically moves a centre by 0.1 eV, or by 0.3 for an early metal's d and 0.7 for a metal's p."}, "notes": ["Our DFT code projects the states on free atoms' orbitals, made orthogonal by Löwdin's method, and our own script averages over energy, so counts and shares are approximate.", "A shell's centre is the mean energy of the middle 80% of its filled states, over all its element's atoms, and its marks are the means around their 10% and 90% points. Its count includes its share of the bonds, so a formally empty shell has one too.", "What a shell has below the lowest energy that is counted, as in the 2s bands of N, O and F, is left out, so its count can be short.", "Energies are from the valence-band top, and states are counted down to −12 eV. A shell may have gaps between its marks, so its centre is a mean and needn't be a level. Weight in a distant band can pull a mark far out, and the centre too.", "The shares of the highest filled and the lowest empty state are means over any states that are degenerate with them. Those within 0.3 eV can differ, since a flatter band nearby can outweigh that state.", "The rest of the states lies in shells that aren't named, such as most elements' outer s, or in no orbital, as between the atoms. Most metals' empty p shells aren't projected on, so their neighbours' counts and shares take in part of that weight.", "These states are calculated without spin–orbit coupling, which would split Au 5d and Pt 5d."], "caution": "The crystal's structure or ground state is in some doubt; see the notes after the results.", "structure": {"cell": {"a": 5.386, "b": 5.648, "c": 6.161, "alpha": 82.35, "beta": 76.6, "gamma": 56.22}, "sites": [["Pt", "1a", 0, 0, 0], ["Au", "2i", 0.2531, 0.5163, 0.5904], ["F", "2i", 0.1634, 0.93, 0.2663], ["F", "2i", 0.2153, 0.4015, 0.32], ["F", "2i", 0.2862, 0.614, 0.8807], ["F", "2i", 0.2661, 0.1193, 0.8391]], "relaxed_in": "r²SCAN+rVV10", "starting_structure": "a calculated one from the Alexandria database"}, "values": {"filled_shells": {"Pt 5d": {"electrons_per_atom": 7.3, "centre_eV": -3.57, "lower_mark_eV": -7.0, "upper_mark_eV": -0.3}, "Au 5d": {"electrons_per_atom": 9.1, "centre_eV": -3.1, "lower_mark_eV": -6.4, "upper_mark_eV": -1.2}, "F 2p": {"electrons_per_atom": 5.5, "centre_eV": -4.05, "lower_mark_eV": -6.8, "upper_mark_eV": -1.4}}, "shares_within_0.3_eV_of_the_valence_band_top_percent": {"F 2p": 49, "Pt 5d": 43, "Au 5d": 6, "the rest": 2}, "shares_within_0.3_eV_of_the_conduction_band_bottom_percent": {"Au 5d": 58, "F 2p": 32, "Pt 5d": 4, "the rest": 6}, "shares_of_the_highest_filled_state_percent": {"F 2p": 50, "Pt 5d": 40, "Au 5d": 9, "the rest": 1}, "shares_of_the_lowest_empty_state_percent": {"Au 5d": 64, "F 2p": 30, "the rest": 6}}, "ground_state": {"method": "r²SCAN+rVV10", "program": "our DFT code", "energy_above_hull_meV_per_atom": 46, "magnetic_order": "none"}, "notes_on_the_results": {"notes": ["The remaining notes are on the crystal's structure and ground state.", "In r²SCAN+rVV10, a gap as narrow as this crystal's is often half the real one, or less."]}, "run_times": {"this_property": ["Our DFT code, r²SCAN+rVV10 single point with density of states (11 atoms, 180 k-points, 1,440-point k-mesh for the density of states): 39 s on 16 vCPUs (AMD EPYC)."]}}